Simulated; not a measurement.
{"material": "amorphous SiO₂/largely crystalline HfO₂ with an oxide layer of Po, at 10.9×10¹⁴ cations/cm²", "family": "thinner and thicker dipole layers between amorphous silica and largely crystalline hafnia", "design": {"dopant": "Po", "codopant": null, "share": 50, "cations": 12}, "added_cations_1e14_per_cm2": {"Po": 10.88}, "method": "Learned potentials made this structure. NEP89 quenched the two films, and PET-MAD relaxed them, and then, with every mass set to 25 u, melted the middle of the stack at 5000 K, held it at 3200 K for 4.5 ps, cooled it to 1400 K in 9 ps and then to 100 K, and relaxed it. r²SCAN at 500 eV (PAW, Γ point, dipole correction) then relaxed it for up to 12 steps, towards 0.12 eV/Å. Atoms tagged 0 stayed where the potentials put them, and those tagged 2 moved as one body. The undoped stacks' and crystalline oxides' values were calculated beforehand in the DFT code, with the same PAW files. A threshold shift is the vacuum step of a blank, which is the same stack with a layer of HfO₂, less this stack's. The blank's layer has as many cations as this one. What HSE06 adds to the blank is taken from a blank with eight. No cell was tested for whether bonds still join the silica to the hafnia.", "check_against_measurements": "At this dose the method failed its check. With La, Al and Y, mean shifts from the blank were 0.37 V off, where predicting no shift gives 0.29, though the three came out in the measured order. From the stack with no layer, which wasn't the check's zero, they were 0.20 V off. The measured values were interpolated or scaled from other doses, and the other elements and quantities are unchecked at this one. No measured shift was compared for Po.", "limits": "There is no silicon channel, gate metal or fixed charge, and the layer was put at the interface by hand. The potentials have no explicit long-range electrostatics. PET-MAD's energies favour large dipoles more than r²SCAN's do, so it probably exaggerates differences between layers. The slab's free faces can set its gap. The melt's height is fixed by an assumed volume for each oxide, which the added thickness mostly repeats.", "note": "This is one small glass. Its step scatters from glass to glass by 0.6 to 1.2 V, depending on the layer, so only the mean of many is a prediction. A state's shares are as the DFT code divides it among the atoms, and another division would give other shares.", "zero_of_the_shifts": "The blank only adds HfO₂ to HfO₂, which should shift nothing, yet its vacuum step lies 0.41 ± 0.05 V from that of the stack with no layer, for an unknown cause. So the zero of these shifts is unsure by about that much, and those from the blank were mostly more negative than the measured ones.", "threshold_shift_of_all_cells_V": {"mean": -0.994, "standard_error": 0.062, "cells": 125, "mean_from_the_stack_with_no_layer": -0.578}, "r2SCAN": {"vacuum_step_hafnia_less_silica_eV": -0.812, "slab_gap_eV": 1.29, "highest_filled_state_shares": {"O": 0.46, "Si": 0.0, "Hf": 0.04, "Po": 0.49}, "lowest_empty_state_shares": {"O": 0.45, "Si": 0.01, "Hf": 0.02, "Po": 0.53}, "threshold_shift_V": -0.424, "largest_force_left_eV_per_angstrom": 0.875, "dopants": {"Po": {"effective_coordination_number": 3.87, "oxygen_bond_angstrom": 2.112, "share_of_its_oxygens_on_Si": 0.25, "share_of_its_oxygens_on_Hf": 0.58}}, "Si_O_Si_bridges": 42, "oxygens_on_one_Si": 12, "O_O_bonds": 1}, "structure_from_the_learned_potentials": {"cell_angstrom": [10.5, 10.5, 31.0], "elements": "O Si O O Si Si O O O O O Si O Si O Si O O Si O O O O Si Si O Si O Si O Si O O O Si Si O O Si O O O Si O Si O Si Si Si O O O Si Si O O O Si O O O O O O O Si O O O O O O O O O Hf Hf O O O O O O O O Hf O O O O O O O Hf O O O O O O Hf Hf O O O O Hf O Hf Hf O O O Hf Hf O O O O Hf O O O Hf O Hf O O O Hf Hf Hf O Hf O Hf O Hf Hf Hf Hf O O Hf O O O Po O O O O O O Po O O O O O Po Po Po O Po Po O O O O Po O Po O O Po Po O O Po", "tags": "100000110010011000101101101111001010101110010001001100001110001000001010212211122222122112221212211112211111122111121221112122222222221111221111111111111111111111111111111111111111", "positions_angstrom": [[8.35, 9.47, 9.56], [5.124, 1.172, 6.167], [5.323, 3.706, 8.505], [8.865, 1.651, 5.87], [7.66, 2.62, 6.389], [10.136, 1.412, 6.84], [5.507, 9.433, 17.901], [4.095, 0.368, 10.327], [8.237, 4.099, 6.137], [4.528, 6.225, 8.511], [9.957, 9.864, 11.841], [8.641, 9.618, 7.997], [7.549, 8.554, 5.145], [1.617, 2.628, 13.234], [2.546, 3.496, 12.2], [0.167, 6.698, 8.531], [8.772, 8.165, 7.295], [3.753, 8.69, 8.972], [3.015, 10.102, 9.395], [9.89, 0.076, 7.718], [8.736, 3.311, 10.102], [5.227, 1.286, 12.654], [0.75, 8.021, 7.735], [9.428, 6.874, 11.43], [0.54, 0.375, 11.191], [2.434, 0.303, 8.031], [7.256, 8.762, 10.515], [8.052, 7.733, 11.474], [2.064, 4.412, 10.889], [3.316, 4.315, 9.878], [5.025, 7.752, 8.556], [9.002, 6.321, 5.327], [6.202, 1.768, 10.214], [10.246, 2.674, 7.869], [6.806, 9.713, 18.791], [6.013, 2.256, 8.702], [7.894, 0.138, 18.023], [3.163, 4.462, 7.108], [10.155, 2.752, 9.519], [1.74, 5.891, 11.369], [6.425, 9.878, 11.335], [3.552, 1.296, 5.787], [1.809, 5.321, 6.806], [1.743, 9.97, 10.457], [9.44, 5.14, 6.355], [1.423, 5.681, 8.358], [2.34, 0.419, 6.421], [8.293, 3.921, 11.535], [8.935, 7.883, 5.686], [7.305, 10.165, 7.272], [0.977, 1.429, 12.352], [8.83, 2.84, 12.667], [4.047, 4.688, 8.5], [1.264, 8.144, 6.186], [5.156, 1.198, 7.805], [0.493, 4.634, 6.085], [6.2, 7.904, 9.641], [5.451, 0.683, 11.174], [10.36, 1.241, 10.029], [9.471, 5.82, 7.833], [0.996, 1.225, 6.015], [10.416, 8.448, 5.282], [9.093, 5.323, 11.65], [2.024, 6.709, 5.939], [6.22, 2.295, 5.677], [6.49, 9.203, 6.224], [7.465, 2.416, 7.993], [5.609, 8.139, 7.08], [10.188, 7.127, 10.01], [2.268, 9.375, 5.899], [0.806, 3.669, 10.179], [5.518, 10.246, 5.49], [4.556, 4.982, 25.805], [5.172, 7.957, 15.528], [7.041, 10.231, 24.037], [8.516, 3.232, 25.424], [0.86, 6.698, 21.219], [3.554, 9.978, 20.02], [6.296, 0.122, 20.089], [1.791, 3.228, 24.038], [4.559, 8.48, 25.801], [7.038, 3.232, 24.041], [9.763, 3.24, 23.837], [4.559, 1.481, 25.802], [0.667, 1.394, 22.119], [5.926, 4.982, 24.331], [4.516, 10.233, 23.844], [9.637, 4.062, 17.878], [3.342, 1.558, 21.512], [1.791, 6.728, 24.04], [2.116, 1.476, 25.852], [9.811, 1.483, 25.79], [5.796, 1.543, 22.227], [0.678, 4.979, 24.323], [0.553, 4.929, 22.141], [7.37, 8.482, 25.852], [2.116, 4.976, 25.853], [10.408, 0.391, 19.665], [0.484, 8.502, 22.233], [4.039, 3.701, 15.361], [3.587, 9.744, 17.946], [0.681, 8.477, 24.321], [4.512, 6.734, 23.846], [5.524, 2.972, 20.033], [2.718, 1.102, 18.222], [9.183, 1.048, 15.234], [4.817, 10.382, 21.57], [3.212, 3.886, 17.9], [0.507, 5.807, 14.44], [0.681, 1.478, 24.32], [7.372, 1.48, 25.851], [8.568, 3.916, 20.56], [7.939, 8.469, 14.501], [9.964, 10.182, 21.715], [4.479, 6.515, 21.589], [2.116, 8.479, 25.852], [2.38, 1.913, 14.44], [7.04, 6.731, 24.042], [1.794, 10.229, 24.035], [2.948, 2.223, 16.314], [0.881, 9.84, 20.063], [8.197, 9.328, 21.735], [9.809, 4.984, 25.797], [10.155, 3.153, 21.613], [9.811, 8.48, 25.792], [8.517, 6.73, 25.425], [4.511, 3.237, 23.846], [9.764, 6.732, 23.836], [7.369, 4.981, 25.855], [3.262, 3.227, 25.43], [8.517, 10.23, 25.422], [5.928, 1.481, 24.33], [9.767, 10.232, 23.836], [3.263, 10.227, 25.428], [6.72, 2.975, 14.633], [4.917, 4.678, 18.88], [1.086, 5.633, 16.459], [1.196, 4.227, 18.235], [3.263, 6.727, 25.43], [5.929, 8.482, 24.33], [4.537, 3.228, 21.789], [9.521, 7.097, 20.412], [5.643, 4.925, 22.298], [1.992, 1.108, 20.123], [8.955, 5.459, 14.509], [10.306, 7.293, 12.796], [1.039, 5.927, 19.279], [8.787, 3.136, 14.661], [5.53, 6.312, 19.894], [8.6, 6.74, 17.055], [3.661, 4.656, 20.666], [7.42, 8.307, 19.294], [0.968, 2.97, 19.941], [6.873, 4.008, 18.292], [8.356, 5.358, 18.689], [2.555, 8.14, 17.403], [5.325, 5.749, 17.178], [1.603, 9.234, 13.504], [5.476, 8.442, 22.031], [0.148, 7.661, 15.31], [7.465, 2.163, 19.878], [2.518, 7.81, 12.339], [5.305, 3.526, 13.268], [2.354, 6.505, 13.895], [7.415, 6.743, 15.33], [4.046, 5.844, 15.623], [8.726, 1.564, 21.468], [3.869, 0.247, 16.074], [1.046, 2.608, 16.82], [6.719, 4.164, 11.821], [10.066, 9.272, 13.871], [2.738, 7.248, 21.228], [0.564, 7.633, 17.333], [4.23, 8.896, 13.049], [0.598, 3.781, 13.906], [7.672, 7.518, 21.162], [9.809, 0.987, 17.216], [5.421, 5.573, 14.1], [0.341, 9.856, 16.797], [5.164, 9.746, 14.606]]}, "structure_after_r2SCAN": {"cell_angstrom": [10.5, 10.5, 31.0], "elements": "O Si O O Si Si O O O O O Si O Si O Si O O Si O O O O Si Si O Si O Si O Si O O O Si Si O O Si O O O Si O Si O Si Si Si O O O Si Si O O O Si O O O O O O O Si O O O O O O O O O Hf Hf O O O O O O O O Hf O O O O O O O Hf O O O O O O Hf Hf O O O O Hf O Hf Hf O O O Hf Hf O O O O Hf O O O Hf O Hf O O O Hf Hf Hf O Hf O Hf O Hf Hf Hf Hf O O Hf O O O Po O O O O O O Po O O O O O Po Po Po O Po Po O O O O Po O Po O O Po Po O O Po", "tags": "100000110010011000101101101111001010101110010001001100001110001000001010212211122222122112221212211112211111122111121221112122222222221111221111111111111111111111111111111111111111", "positions_angstrom": [[8.403, 9.417, 9.554], [5.124, 1.172, 6.167], [5.323, 3.706, 8.505], [8.865, 1.651, 5.87], [7.66, 2.62, 6.389], [10.136, 1.412, 6.84], [6.042, 8.994, 17.544], [4.094, 0.321, 10.334], [8.237, 4.099, 6.137], [4.528, 6.225, 8.511], [9.97, 9.73, 11.862], [8.641, 9.618, 7.997], [7.549, 8.554, 5.145], [1.834, 2.329, 13.175], [2.759, 3.111, 12.06], [0.167, 6.698, 8.531], [8.772, 8.165, 7.295], [3.753, 8.69, 8.972], [3.004, 10.086, 9.387], [9.89, 0.076, 7.718], [8.832, 3.307, 10.017], [5.302, 1.079, 12.68], [0.75, 8.021, 7.735], [9.528, 6.866, 11.402], [0.505, 0.239, 11.169], [2.434, 0.303, 8.031], [7.312, 8.691, 10.49], [8.094, 7.634, 11.428], [2.128, 4.182, 10.977], [3.328, 4.447, 9.926], [5.025, 7.752, 8.556], [9.002, 6.321, 5.327], [6.164, 1.763, 10.222], [10.246, 2.674, 7.869], [7.371, 9.313, 18.386], [6.013, 2.256, 8.702], [8.437, -0.538, 17.368], [3.163, 4.462, 7.108], [10.214, 2.657, 9.509], [1.642, 5.445, 11.848], [6.519, 9.848, 11.283], [3.552, 1.296, 5.787], [1.809, 5.321, 6.806], [1.736, 9.883, 10.415], [9.44, 5.14, 6.355], [1.423, 5.681, 8.358], [2.34, 0.419, 6.421], [8.459, 3.912, 11.462], [8.935, 7.883, 5.686], [7.305, 10.165, 7.272], [0.962, 1.261, 12.334], [9.03, 2.801, 12.538], [4.047, 4.688, 8.5], [1.264, 8.144, 6.186], [5.156, 1.198, 7.805], [0.493, 4.634, 6.085], [6.212, 7.88, 9.63], [5.474, 0.605, 11.155], [10.333, 1.14, 10.02], [9.471, 5.82, 7.833], [0.996, 1.225, 6.015], [10.416, 8.448, 5.282], [9.288, 5.295, 11.559], [2.024, 6.709, 5.939], [6.22, 2.295, 5.677], [6.49, 9.203, 6.224], [7.465, 2.416, 7.993], [5.609, 8.139, 7.08], [10.314, 7.153, 10.014], [2.268, 9.375, 5.899], [0.939, 3.486, 10.135], [5.518, 10.246, 5.49], [5.282, 4.645, 25.337], [5.417, 7.759, 15.203], [7.766, 9.894, 23.569], [9.241, 2.894, 24.956], [1.537, 6.406, 20.784], [4.158, 9.696, 19.598], [6.948, -0.2, 19.63], [2.516, 2.891, 23.57], [5.284, 8.143, 25.334], [7.763, 2.895, 23.574], [10.489, 2.903, 23.369], [5.284, 1.144, 25.334], [1.422, 1.055, 21.639], [6.651, 4.645, 23.864], [5.242, 9.896, 23.377], [10.102, 3.93, 17.389], [4.027, 1.208, 21.171], [2.516, 6.391, 23.573], [2.842, 1.139, 25.384], [10.536, 1.146, 25.322], [6.477, 1.146, 21.787], [1.403, 4.642, 23.856], [1.298, 4.624, 21.698], [8.096, 8.145, 25.385], [2.841, 4.639, 25.386], [10.998, 0.097, 19.221], [1.171, 8.202, 21.758], [4.234, 3.568, 14.95], [4.147, 9.436, 17.553], [1.406, 8.14, 23.853], [5.238, 6.396, 23.378], [5.648, 2.53, 19.3], [3.292, 0.79, 17.797], [9.394, 0.961, 15.017], [5.482, 10.047, 21.135], [3.654, 3.737, 17.429], [0.848, 5.626, 13.941], [1.406, 1.14, 23.853], [8.097, 1.143, 25.384], [9.427, 3.703, 20.061], [8.213, 8.299, 14.343], [10.634, 9.897, 21.264], [5.129, 6.154, 21.154], [2.842, 8.142, 25.384], [2.7, 1.495, 14.224], [7.765, 6.394, 23.574], [2.519, 9.892, 23.568], [3.367, 1.977, 16.019], [1.52, 9.573, 19.55], [8.878, 9.025, 21.302], [10.535, 4.646, 25.33], [10.878, 2.856, 21.172], [10.536, 8.143, 25.325], [9.242, 6.392, 24.957], [5.236, 2.9, 23.379], [10.489, 6.395, 23.368], [8.094, 4.644, 25.387], [3.987, 2.89, 24.963], [9.243, 9.893, 24.954], [6.654, 1.144, 23.862], [10.492, 9.895, 23.368], [3.989, 9.89, 24.96], [6.941, 2.868, 14.456], [5.39, 4.343, 18.468], [1.546, 5.448, 16.038], [1.65, 3.976, 17.818], [3.988, 6.39, 24.963], [6.654, 8.145, 23.862], [5.304, 2.867, 21.248], [10.132, 6.737, 20.024], [6.4, 4.566, 21.808], [2.685, 0.837, 19.768], [9.281, 5.288, 14.285], [10.497, 7.265, 12.665], [1.657, 5.734, 18.816], [9.024, 2.979, 14.541], [6.142, 5.971, 19.454], [8.87, 6.526, 16.745], [4.267, 4.387, 20.362], [8.005, 7.943, 18.968], [1.659, 2.691, 19.504], [7.392, 3.779, 17.994], [8.825, 5.065, 18.405], [2.975, 7.92, 17.005], [5.833, 5.446, 16.698], [1.85, 9.234, 13.35], [6.194, 8.11, 21.582], [0.439, 7.405, 15.006], [8.072, 1.924, 19.642], [2.737, 7.839, 12.277], [5.516, 3.429, 13.122], [2.74, 6.584, 13.84], [7.754, 6.495, 15.122], [4.353, 5.751, 15.408], [9.492, 1.27, 21.088], [4.463, -0.008, 15.687], [1.513, 2.346, 16.545], [6.914, 4.195, 11.71], [10.306, 9.169, 13.938], [3.416, 6.965, 20.786], [1.037, 7.356, 17.003], [4.506, 8.774, 12.716], [0.886, 3.5, 13.875], [8.322, 7.223, 20.815], [10.105, 0.704, 17.045], [5.603, 5.468, 13.805], [0.615, 9.577, 16.389], [5.606, 9.505, 14.248]]}, "run_times": ["melt and quench of 2 cells with the learned potential PET-MAD, 64 runs (180 atoms): 2,282 to 5,614 s each on 4 vCPUs (AMD EPYC, Intel Xeon).", "r²SCAN relaxation, 125 runs (180 atoms): 620 to 2,383 s each on 16 vCPUs (AMD EPYC, Intel Xeon).", "HSE06 single point, 4 runs (180 atoms): 995 to 1,113 s each on 16 vCPUs (AMD EPYC)."]}